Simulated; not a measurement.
{"formula": "Sc2Ni2Sn", "space_group": "P4/mbm", "property": "phonon-limited electrical resistivity", "method": {"name": "Harmonic phonons and their coupling to the electrons by linear response in PBEsol, with spin–orbit coupling, and then the Boltzmann equation, whose result our own script scales to the converged plasma energy", "program": "dft", "known_error": "In our tests on 16 heavy metals it gave 0.6 to 1.3 times the measured resistivities, and typically 0.85 times."}, "notes": ["The mesh of phonons stands for a supercell 12 Å wide. The electrons' smearing of 0.4 eV, with which the phonons were calculated, can hide a weak charge-density wave. For the sums over the Fermi surface, the phonons and their coupling were interpolated onto a much denser mesh.", "The resistivity that is given without an axis is the inverse of the conductivity's mean over directions, the mean free path is a mean too, and the plasma energy a root mean square.", "In our tests on 19 superconductors, which were without spin–orbit coupling, λ in PBEsol missed the value inferred from experiment by a factor of 1.4 on average.", "It's in PBEsol since we don't run r²SCAN's linear response with spin–orbit coupling."], "caution": "Some of these results are doubtful; see the notes after them.", "values": {"resistivity_300K_microohm_cm": 27, "resistivity_by_axis_300K_microohm_cm": {"a": 43, "c": 15}, "resistivity_rise_300K_percent_per_K": 0.36, "resistivity_77K_microohm_cm": 4.3, "resistivity_of_8nm_wire_along_best_of_three_axes_300K_microohm_cm": 19, "current_weighted_mean_free_path_300K_nm": 4.8, "drude_lifetime_300K_fs": 10, "electronic_thermal_conductivity_by_wiedemann_franz_300K_W_per_m_K": 27, "plasma_energy_eV": 4.3, "plasma_energy_by_axis_eV": {"a": 3.2, "c": 5.8}, "root_mean_square_fermi_speed_1e6_m_per_s": 0.4, "states_of_both_spins_at_fermi_level_per_eV_per_atom": 0.73, "electron_phonon_coupling_lambda": 0.4, "transport_electron_phonon_coupling": 0.43, "phonon_energy_below_which_half_of_the_transport_coupling_lies_meV": 16, "phonon_energy_below_which_half_of_the_resistivity_at_77K_lies_meV": 14}, "structure": {"cell": {"a": 7.08, "c": 3.356}, "sites": [["Sc", "4g", 0.1693, 0.6693, 0], ["Ni", "4h", 0.3762, 0.8762, 0.5], ["Sn", "2b", 0, 0, 0.5]], "relaxed_in": "r²SCAN", "starting_structure": "a measured one from the Crystallography Open Database"}, "ground_state": {"method": "r²SCAN", "program": "dft", "energy_above_hull_meV_per_atom": 12, "magnetic_order": "none"}, "notes_on_the_results": {"notes": ["The values aren't for the structure given, but for the one to which it relaxes again in PBEsol without spin–orbit coupling, where its volume is 2.3% smaller.", "In μΩ cm, the resistivity is 1207 times the transport coupling, λ_tr, over the square of the plasma energy in eV, times 0.96 for how fully 300 K excites the phonons, and times 0.98 for the rest: the current favours the states that scatter least, and the bands change within kT of the Fermi level. The rise with temperature and the value at 77 K are by Ziman's formula, which at 77 K lay 10 to 80% above the full Boltzmann equation in our tests.", "The wire is a square one along c, the best of three directions at right angles, whose walls scatter every electron diffusely. Wires in other directions may differ: in our two tests on cubic metals, they gave up to 7% more in NiAl, and about twice as much in ReO₃.", "The mean free path isn't scaled to the converged plasma energy, and its convergence with the mesh for the Fermi surface wasn't checked. With an eighth of the points on the mesh for the Fermi surface, the resistivity comes out 1% lower, and the wire's differs by 1%. The full mesh's density of states is within 3% of the converged one. The phonons' own mesh wasn't refined. At q = (0.5, 0, 0) and q = (0.5, 0, 0.5) in the reciprocal axes of the cell that is given, where a distortion would double the primitive cell, the phonons are merely interpolated, so an instability there could be missed.", "The remaining notes are on the crystal's structure and ground state.", "Learned potentials relaxed some other structures of this formula and put them higher, and DFT didn't calculate them, so one may still be lower."]}, "run_times": {"this_property": ["PBEsol single point, 2 runs (10 atoms): 7 s (72 k-points) and 15 s (500 k-points) on 4 vCPUs (AMD EPYC).", "PBEsol relaxation (10 atoms, 216 k-points, 5 steps): 18 s on 4 vCPUs (AMD EPYC).", "PBEsol+SOC DFPT electron–phonon coupling with its ground state, Boltzmann resistivity and Eliashberg equations (10 atoms, 216 k-points, 8-point q-mesh, 4,096-point fine k- and q-mesh): 2.4 h on 60 vCPUs (Intel Xeon).", "Together these used 144 vCPU-hours."]}}